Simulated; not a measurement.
{"formula": "TlLaOSe", "space_group": "C2/m", "property": "orbital make-up of the electronic states", "method": {"name": "r²SCAN+rVV10, with Löwdin's projections of the states", "program": "our DFT code", "known_error": "In our tests on 61 crystals, our DFT code and VASP agreed within 0.05 eV on a centre and 1 point on a share nine times in ten, but another choice of orbitals often changes a share by 10 to 60% of itself, and typically moves a centre by 0.1 eV, or by 0.3 for an early metal's d and 0.7 for a metal's p."}, "notes": ["Our DFT code projects the states on free atoms' orbitals, made orthogonal by Löwdin's method, and our own script averages over energy, so counts and shares are approximate.", "A shell's centre is the mean energy of the middle 80% of its filled states, over all its element's atoms, and its marks are the means around their 10% and 90% points. Its count includes its share of the bonds, so a formally empty shell has one too.", "What a shell has below the lowest energy that is counted, as in the 2s bands of N, O and F, is left out, so its count can be short.", "Energies are from the valence-band top, and states are counted down to −12 eV, or −17 for Tl 6s. A shell may have gaps between its marks, so its centre is a mean and needn't be a level. Weight in a distant band can pull a mark far out, and the centre too.", "The shares of the highest filled and the lowest empty state are means over any states that are degenerate with them. Those within 0.3 eV can differ, since a flatter band nearby can outweigh that state.", "The rest of the states lies in shells that aren't named, such as most elements' outer s, or in no orbital, as between the atoms. Most metals' empty p shells aren't projected on, so their neighbours' counts and shares take in part of that weight.", "The d shell of La is wide enough to take in part of the neighbours' states, so its weight in the filled states can be too high.", "The f shell of La is empty in the free atom, so its count is mixed in from other states, and its weight in the filled states depends much on the projection.", "These states are calculated without spin–orbit coupling, which would split Se 4p and Tl 6p.", "The remaining notes are on the crystal's structure and ground state.", "Without spin–orbit coupling, a narrow gap in r²SCAN+rVV10 of a compound of Sb, Te, Hg or Tl can be too wide as well as too narrow.", "With spin–orbit coupling a gap in r²SCAN+rVV10 is usually too narrow, so it needn't be nearer the real one than the gap without."], "values": {"filled_shells": {"Tl 6s": {"electrons_per_atom": 1.7, "centre_eV": -4.96, "lower_mark_eV": -6.6, "upper_mark_eV": -1.1}, "Tl 6p": {"electrons_per_atom": 1.0, "centre_eV": -2.93, "lower_mark_eV": -8.8, "upper_mark_eV": -0.9}, "La 5d": {"electrons_per_atom": 1.3, "centre_eV": -3.16, "lower_mark_eV": -5.0, "upper_mark_eV": -1.4}, "La 4f": {"electrons_per_atom": 0.2, "centre_eV": -2.32, "lower_mark_eV": -3.6, "upper_mark_eV": -0.8}, "O 2p": {"electrons_per_atom": 4.6, "centre_eV": -2.99, "lower_mark_eV": -3.7, "upper_mark_eV": -1.8}, "Se 4p": {"electrons_per_atom": 4.6, "centre_eV": -1.41, "lower_mark_eV": -3.5, "upper_mark_eV": -0.5}}, "shares_within_0.3_eV_of_the_valence_band_top_percent": {"Se 4p": 66, "Tl 6s": 19, "O 2p": 4, "La 5d": 3, "Tl 6p": 3, "La 4f": 1, "the rest": 3}, "shares_within_0.3_eV_of_the_conduction_band_bottom_percent": {"Tl 6p": 66, "Se 4p": 12, "La 5d": 10, "Tl 6s": 3, "O 2p": 1, "La 4f": 1, "the rest": 6}, "shares_of_the_highest_filled_state_percent": {"Se 4p": 68, "Tl 6s": 19, "O 2p": 5, "La 5d": 2, "Tl 6p": 2, "La 4f": 1, "the rest": 2}, "shares_of_the_lowest_empty_state_percent": {"Tl 6p": 71, "Se 4p": 10, "La 5d": 8, "Tl 6s": 2, "La 4f": 1, "the rest": 7}}, "structure": {"cell": {"a": 5.657, "b": 5.613, "c": 12.067, "beta": 92.88}, "sites": [["Tl", "4i", 0.239, 0, 0.3992], ["La", "4i", 0.2615, 0, 0.1043], ["O", "4g", 0, 0.2499, 0], ["Se", "4i", 0.2301, 0, 0.7383]], "relaxed_in": "r²SCAN+rVV10", "starting_structure": "a calculated one from the Open Quantum Materials Database"}, "ground_state": {"method": "r²SCAN+rVV10", "program": "our DFT code", "energy_above_hull_meV_per_atom": 29, "magnetic_order": "none"}, "notes_on_the_results": {"notes": ["The remaining notes are on the crystal's structure and ground state.", "The crystal's relaxation began in space group P2_1/c with 16 atoms in the primitive cell, and ended within 0.03 Å of the higher symmetry of space group C2/m."]}, "run_times": {"this_property": ["Our DFT code, r²SCAN+rVV10 single point with density of states (8 atoms, 147 k-points, 980-point k-mesh for the density of states): 26 s on 16 vCPUs (Intel Xeon)."]}}